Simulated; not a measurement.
{"formula": "RbVP2S7", "space_group": "C2", "property": "electronic permittivity and Born charges", "method": {"name": "HSE06 perturbation theory, with the ions held, on the structure from r²SCAN+rVV10, in its magnetic order", "program": "dft", "known_error": "In our tests of HSE06 on 15 magnetic insulators, beside four in which it gave no value or didn't finish, the electronic permittivity was typically 6% from the measured one, and no crystal's mean error was much over 10%, except in two compounds of Eu, whose values were 20 and 51% too high."}, "notes": ["The indices and the reflectance, at normal incidence, hold well below the gap and above the vibrations, and the polarisability is by Clausius and Mossotti's relation. A single permittivity is a mean over directions, and the single index and the reflectance follow from the mean electronic permittivity. The principal indices are listed lowest first, and the birefringence is their spread.", "Tensors have x along a and y in the plane of a and b, and a Born tensor is that of the atom at its site's listed position, with a row for each direction of the field. An element's sites are numbered in the structure's order.", "The structure's stability wasn't tested in HSE06.", "The remaining notes are on the crystal's structure and ground state.", "Without a U, the gap in r²SCAN+rVV10 of a compound with moments on an open d shell can be several times too narrow.", "r²SCAN+rVV10 can choose the wrong magnetic order, or give one to a crystal that really has none."], "caution": "Some of these results are doubtful; see the notes after them.", "structure": {"cell": {"a": 8.589, "b": 9.572, "c": 6.431, "beta": 97.83}, "sites": [["Rb", "2a", 0, 0, 0], ["V", "2b", 0, 0.3837, 0.5], ["P", "4c", 0.198, 0.7398, 0.5851], ["S", "2b", 0, 0.875, 0.5], ["S", "4c", 0.1322, 0.5672, 0.7286], ["S", "4c", 0.1602, 0.3589, 0.2116], ["S", "4c", 0.1915, 0.221, 0.6732]], "relaxed_in": "r²SCAN+rVV10", "starting_structure": "a calculated one from the Materials Project"}, "values": {"electronic_permittivity": 4.81, "refractive_index": 2.19, "principal_refractive_indices": [1.943, 2.233, 2.382], "birefringence": 0.439, "reflectance_below_the_gap": 0.14, "electronic_polarisability_Å3_per_formula_unit": 35.0, "electronic_permittivity_tensor": [[5.67, 0, 0.08], [0, 4.99, 0], [0.08, 0, 3.78]], "born_charges_e": [{"site": "Rb", "mean": 1.4, "tensor": [[1.36, 0, 0], [0, 1.23, 0], [-0.03, 0, 1.61]]}, {"site": "V", "mean": 2.92, "tensor": [[4.4, 0, 0.46], [0, 3.24, 0], [-0.05, 0, 1.11]]}, {"site": "P", "mean": 2.77, "tensor": [[4.01, 0.4, -0.49], [1.11, 2.92, -0.9], [0, -0.15, 1.37]]}, {"site": "S1", "mean": -1.33, "tensor": [[-2.41, 0, -0.25], [0, -1.05, 0], [-0.24, 0, -0.55]]}, {"site": "S2", "mean": -1.46, "tensor": [[-1.5, -0.99, -0.13], [-0.87, -2.31, 0.18], [-0.09, 0.16, -0.58]]}, {"site": "S3", "mean": -1.36, "tensor": [[-2.09, 0.65, 0.11], [0.53, -0.97, 0.15], [-0.05, 0.26, -1.03]]}, {"site": "S4", "mean": -1.43, "tensor": [[-2.09, 0.37, 0.41], [0.66, -1.35, 0.17], [0.3, 0.14, -0.86]]}]}, "ground_state": {"method": "r²SCAN+rVV10", "program": "dft", "energy_above_hull_meV_per_atom": 0, "magnetic_order": "antiferromagnetic"}, "notes_on_the_results": {"notes": ["Where the gap without exact exchange is narrow or closed, as it is here, HSE06's electronic permittivity can be far off."]}, "run_times": {"this_property": ["HSE06 single point (22 atoms, 20 k-points, spin-polarised): 56 s on 16 vCPUs (AMD EPYC).", "HSE06 DFPT permittivity and Born charges with their ground state (22 atoms, 20 k-points, further k-points of its own for the field's response, spin-polarised): 10 min on 32 vCPUs (AMD EPYC).", "Together these used 5.6 vCPU-hours."]}}